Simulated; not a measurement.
{"formula": "K2Pb2O3", "space_group": "I2_13", "property": "orbital make-up of the electronic states", "method": {"name": "r²SCAN, with Löwdin's projections of the states", "program": "our DFT code", "known_error": "In our tests on 61 crystals, our DFT code and VASP agreed within 0.05 eV on a centre and 1 point on a share nine times in ten, but another choice of orbitals often changes a share by 10 to 60% of itself, and typically moves a centre by 0.1 eV, or by 0.3 for an early metal's d and 0.7 for a metal's p."}, "notes": ["Our DFT code projects the states on free atoms' orbitals, made orthogonal by Löwdin's method, and our own script averages over energy, so counts and shares are approximate.", "A shell's centre is the mean energy of the middle 80% of its filled states, over all its element's atoms, and its marks are the means around their 10% and 90% points. Its count includes its share of the bonds, so a formally empty shell has one too.", "What a shell has below the lowest energy that is counted, as in the 2s bands of N, O and F, is left out, so its count can be short.", "Energies are from the valence-band top, and states are counted down to −12 eV, or −17 for K 3p and Pb 6s. A shell may have gaps between its marks, so its centre is a mean and needn't be a level. Weight in a distant band can pull a mark far out, and the centre too.", "The shares of the highest filled and the lowest empty state are means over any states that are degenerate with them. Those within 0.3 eV can differ, since a flatter band nearby can outweigh that state.", "The rest of the states lies in shells that aren't named, such as most elements' outer s, or in no orbital, as between the atoms. Most metals' empty p shells aren't projected on, so their neighbours' counts and shares take in part of that weight.", "These states are calculated without spin–orbit coupling, which would split Pb 6p.", "The remaining notes are on the crystal's structure and ground state.", "The gap in r²SCAN is typically 20 to 30% too narrow, by our tests.", "With spin–orbit coupling a gap in r²SCAN is usually too narrow, so it needn't be nearer the real one than the gap without."], "caution": "The crystal's structure or ground state is in some doubt; see the notes after the results.", "structure": {"cell": {"a": 8.45}, "sites": [["K", "8a", 0.0239, 0.0239, 0.0239], ["Pb", "8a", 0.2567, 0.2567, 0.2567], ["O", "12b", 0.2858, 0, 0.25]], "relaxed_in": "r²SCAN", "starting_structure": "a measured one from the Crystallography Open Database"}, "values": {"filled_shells": {"K 3p": {"electrons_per_atom": 6.0, "centre_eV": -13.37, "lower_mark_eV": -13.5, "upper_mark_eV": -13.3}, "Pb 6s": {"electrons_per_atom": 1.6, "centre_eV": -6.79, "lower_mark_eV": -8.8, "upper_mark_eV": -1.7}, "Pb 6p": {"electrons_per_atom": 1.3, "centre_eV": -2.85, "lower_mark_eV": -4.5, "upper_mark_eV": -1.2}, "O 2p": {"electrons_per_atom": 5.1, "centre_eV": -2.31, "lower_mark_eV": -4.8, "upper_mark_eV": -1.4}}, "shares_within_0.3_eV_of_the_valence_band_top_percent": {"O 2p": 47, "Pb 6p": 27, "Pb 6s": 23, "the rest": 2}, "shares_within_0.3_eV_of_the_conduction_band_bottom_percent": {"Pb 6p": 71, "O 2p": 7, "Pb 6s": 2, "the rest": 20}, "shares_of_the_highest_filled_state_percent": {"O 2p": 48, "Pb 6s": 26, "Pb 6p": 25, "the rest": 1}, "shares_of_the_lowest_empty_state_percent": {"Pb 6p": 73, "O 2p": 5, "Pb 6s": 1, "the rest": 20}}, "ground_state": {"method": "r²SCAN", "program": "our DFT code", "energy_above_hull_meV_per_atom": 0, "magnetic_order": "none"}, "notes_on_the_results": {"notes": ["The highest energy at which K 3p holds most of the states is −13.28 eV, and the next band begins 4.35 eV above that.", "The remaining notes are on the crystal's structure and ground state.", "Learned potentials relaxed some other structures of this formula and put them higher, and DFT didn't calculate them, so one may still be lower."]}, "run_times": {"this_property": ["Our DFT code, r²SCAN single point with density of states (14 atoms, 5×5×5 k-mesh, 10×10×10 k-mesh for the density of states): 19 s on 16 vCPUs (AMD EPYC)."]}}